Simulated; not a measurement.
{"formula": "Ag3SnF7", "space_group": "Cm", "property": "Bader charges", "method": {"name": "r²SCAN, with Bader's analysis of the density", "program": "our DFT code", "known_error": "In our tests on over 100 crystals, our DFT code's and VASP's mean charges of an element differed by 0.01 e in the median, and by about 0.3 e at most, in perchlorates, where our DFT code's match a calculation with all the electrons."}, "notes": ["A Bader charge is not an oxidation state: in a salt it's usually smaller, and in an alloy it also counts how the atoms share the space.", "Our own script averages the atoms' charges, and gives any maximum of the density on a bond between two like atoms of a non-metal or metalloid to those atoms.", "The values leave out spin–orbit coupling.", "The remaining notes are on the crystal's structure and ground state.", "r²SCAN puts Cu's and Ag's filled d levels too high, so such a compound's gap is typically 1 to 2 eV too narrow, and can close.", "With spin–orbit coupling a gap in r²SCAN is usually too narrow, so it needn't be nearer the real one than the gap without."], "structure": {"cell": {"a": 7.939, "b": 7.881, "c": 5.92, "beta": 121.99}, "sites": [["Ag", "2a", 0, 0, 0], ["Ag", "4b", 0.0093, 0.2472, 0.3947], ["Sn", "2a", 0.4781, 0, 0.8682], ["F", "2a", 0.2142, 0, 0.4928], ["F", "2a", 0.3209, 0, 0.038], ["F", "2a", 0.637, 0, 0.6998], ["F", "4b", 0.178, 0.3436, 0.1707], ["F", "4b", 0.4046, 0.2462, 0.734]], "relaxed_in": "r²SCAN", "starting_structure": "a calculated one from the Alexandria database"}, "values": {"mean_charges_e": {"Ag": 0.8, "Sn": 2.82, "F": -0.75}, "mean_basin_volumes_Å3": {"Ag": 19.0, "Sn": 9.0, "F": 13.0}}, "ground_state": {"method": "r²SCAN", "program": "our DFT code", "energy_above_hull_meV_per_atom": 30, "magnetic_order": "none"}, "run_times": {"this_property": ["Our DFT code, r²SCAN single point with Bader charges (11 atoms, 252 k-points): 28 s on 4 vCPUs (AMD EPYC)."]}}